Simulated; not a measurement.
{"material": "amorphous As₃₆Ge₅Se₅₉", "family": "infrared chalcogenide glasses", "design": {"base": "Se", "second": "Ge", "second_percent": 5, "third": "As", "third_percent": 36, "fourth": null, "fourth_percent": 0}, "nominal_atomic_percent": {"As": 36.0, "Ge": 5.0, "Se": 59.0}, "method": "One cell of this glass, which learned potentials quenched from the melt and DFT then relaxed. One cell's values scatter about the glass's. The melts were cooled under a load, which was chosen to bring six trial glasses near their measured densities. So fast a quench leaves more disorder than a real glass has, and the composition may really crystallise or unmix. VASP then calculated the cells in r²SCAN+rVV10 at one k-point, without spin. A cell counts as relaxed if no force is over 0.15 eV/Å. A learned potential proposes how the ions follow a strain or a field, and directions in which it slides are pinned. That can leave one cell's modulus a fifth too high. The moduli are Voigt's averages, an upper bound. Neighbours are counted within 0.4 Å of the sum of their covalent radii but not across four-membered rings, and their means are over the atoms. The mean bond length averages each kind of bond's median. The formation energy is from the elements' crystals and molecules, whose runs had their own cutoff and k-meshes, with no correction. The electrons' responses are plain r²SCAN's. The spectrum is of independent electrons on a finer mesh, with the empty bands raised by HSE06's shift. Tauc's line is fitted where α is 100,000 to 400,000 per cm. The index is at 1550 nm, from that spectrum alone. The index leaves out the defects' absorption, below the Tauc gap or under 0.25 eV in r²SCAN. A nearly gapless cell's index can be a fifth from the others'.", "check_against_measurements": {"summary": "Against measurements on chalcogenide films and glasses, this method's mean error, and its root-mean-square error in a change, were: density 3% low and 4% (32 cases, and 1 with no value); Young's modulus 14% low and 20% (32 cases); index 7% high and 11% (18 cases); dielectric constant κ 4% high and 24% (8 cases, and 2 with no value); Tauc gap 22% low and 29% (27 cases). Over amorphous materials of all sorts, they were 1% high and 2% for 50 bond lengths, and 1% high and 13% for 53 coordination numbers. Between like materials the Tauc gap did no better than predicting no change. There were too few cases to judge dielectric constant κ. No formation energy or thermal conductivity was compared.", "properties": {"density": {"bar": "met", "least_change_taken_as_resolved": "10%"}, "Young's modulus": {"bar": "missed, with an error in a change of 20%, against a bar of 13% and 44% for predicting no change", "least_change_taken_as_resolved": "22%"}, "refractive index": {"bar": "missed, with an error in a change of 11%, against a bar of 3.5% and 22% for predicting no change", "least_change_taken_as_resolved": "13%"}, "mean bond length": {"bar": "missed, with an error in a change of 2.7% among films, against a bar of 2% and 22% for predicting no change", "least_change_taken_as_resolved": "4%"}, "mean coordination number": {"bar": "missed, with an error in a change of 13% (15% among films), against a bar of 10% and 69% for predicting no change", "least_change_taken_as_resolved": "17%"}}, "failed": {"Tauc gap, between like materials": "an error in a change of 29%, against a bar of 9% and 24% for predicting no change"}}, "atoms_in_the_cell": {"As": 36, "Ge": 5, "Se": 59}, "density_g_per_cm3": 4.406, "youngs_modulus_gpa": 14.598, "mean_coordination": 2.46, "mean_bond_length_angstrom": 2.424, "formation_energy_ev_per_atom": -0.073, "static_dielectric_constant": 9.492, "refractive_index": 2.749, "tauc_gap_ev": 1.665, "bulk_modulus_gpa": 12.979, "shear_modulus_gpa": 5.561, "electronic_dielectric_constant": 7.243, "hse06_gap_between_levels_at_gamma_ev": 1.888, "failures": [], "structure_from_the_learned_potential": {"cubic_cell_side_angstrom": 14.22, "positions_angstrom": {"As": [[3.873, 11.258, 3.519], [6.902, 0.058, 8.888], [11.701, 7.114, 5.881], [1.93, 5.793, 4.956], [12.243, 4.993, 7.063], [9.951, 13.998, 13.747], [13.413, 3.305, 4.24], [6.362, 1.83, 4.568], [8.142, 12.622, 4.802], [9.868, 7.37, 7.512], [5.282, 6.084, 9.227], [2.045, 12.065, 8.162], [2.894, 2.991, 14.134], [4.361, 4.943, 0.425], [13.123, 10.331, 12.566], [4.225, 2.515, 9.586], [10.663, 12.666, 6.97], [4.649, 10.931, 11.751], [1.877, 7.601, 0.917], [11.186, 2.4, 11.61], [13.312, 5.033, 10.272], [1.755, 6.66, 11.959], [1.493, 4.144, 7.766], [13.378, 0.194, 9.141], [6.159, 11.84, 0.875], [0.704, 13.747, 5.67], [10.339, 12.025, 10.903], [4.533, 0.198, 5.178], [0.453, 9.134, 3.919], [14.176, 1.799, 1.021], [6.653, 3.059, 10.012], [6.045, 3.233, 1.208], [6.906, 9.577, 3.798], [9.67, 9.314, 13.573], [5.385, 6.592, 6.757], [9.454, 1.429, 2.475]], "Ge": [[6.899, 6.116, 12.224], [8.772, 6.252, 0.49], [7.715, 6.494, 4.034], [4.663, 9.596, 8.347], [1.564, 12.648, 11.616]], "Se": [[10.389, 8.498, 11.404], [6.894, 7.593, 14.092], [6.06, 12.78, 6.056], [8.978, 11.035, 6.553], [5.015, 3.465, 3.387], [7.077, 0.986, 11.155], [7.203, 0.467, 2.783], [12.131, 2.261, 9.372], [5.669, 11.339, 9.585], [10.723, 7.577, 0.618], [12.679, 4.146, 12.447], [7.58, 2.198, 7.967], [7.371, 5.364, 6.117], [11.366, 11.031, 14.054], [9.545, 0.184, 5.701], [2.964, 10.304, 6.849], [4.795, 1.505, 0.128], [3.754, 7.867, 9.717], [3.792, 13.103, 12.306], [7.305, 7.047, 10.084], [3.922, 13.592, 2.966], [9.098, 1.977, 0.146], [4.251, 10.399, 1.257], [14.097, 13.856, 2.107], [1.458, 11.288, 3.49], [10.473, 13.571, 1.866], [12.079, 0.442, 12.71], [1.591, 10.746, 10.131], [12.407, 3.05, 2.071], [13.024, 14.046, 4.185], [8.998, 8.468, 4.312], [2.195, 8.772, 13.046], [10.348, 5.213, 8.525], [4.805, 4.96, 12.278], [9.97, 13.572, 9.13], [1.037, 0.544, 10.684], [0.871, 5.695, 14.023], [14.017, 5.648, 3.84], [12.581, 11.375, 10.412], [0.134, 1.306, 7.218], [2.554, 7.962, 4.143], [6.794, 11.274, 12.815], [9.15, 10.029, 10.132], [1.446, 6.513, 7.211], [13.926, 7.297, 10.879], [5.754, 7.498, 3.192], [11.933, 8.554, 7.783], [1.908, 2.743, 2.103], [14.036, 8.603, 1.65], [7.95, 10.488, 1.828], [4.489, 0.326, 8.751], [14.132, 11.888, 7.014], [8.721, 4.962, 2.514], [8.752, 4.782, 12.842], [6.428, 8.76, 7.02], [1.333, 4.054, 10.172], [3.868, 3.609, 7.452], [0.376, 11.992, 13.547], [11.275, 3.636, 5.306]]}}, "structure_relaxed_by_dft": {"cubic_cell_side_angstrom": 14.276, "positions_angstrom": {"As": [[3.864, 11.228, 3.616], [6.87, 0.029, 8.97], [11.74, 7.167, 5.951], [1.845, 5.824, 4.967], [12.295, 4.997, 7.099], [9.934, 14.112, 13.781], [13.45, 3.374, 4.274], [6.382, 1.907, 4.624], [8.12, 12.68, 4.844], [9.888, 7.4, 7.574], [5.278, 6.101, 9.233], [2.065, 12.127, 8.158], [2.916, 2.999, 14.254], [4.412, 4.944, 0.459], [13.209, 10.389, 12.537], [4.224, 2.535, 9.602], [10.689, 12.686, 7.044], [4.608, 11.008, 11.771], [1.93, 7.699, 0.865], [11.263, 2.428, 11.705], [13.351, 5.006, 10.295], [1.79, 6.652, 11.944], [1.509, 4.206, 7.707], [13.375, 0.212, 9.222], [6.122, 11.839, 0.844], [0.624, 13.86, 5.722], [10.383, 12.07, 10.929], [4.552, 0.248, 5.206], [0.479, 9.139, 3.921], [0.002, 1.82, 1.072], [6.684, 3.068, 10.02], [6.099, 3.21, 1.219], [6.915, 9.592, 3.776], [9.752, 9.363, 13.549], [5.424, 6.629, 6.762], [9.53, 1.452, 2.513]], "Ge": [[6.947, 6.115, 12.272], [8.82, 6.315, 0.511], [7.747, 6.478, 4.045], [4.704, 9.653, 8.353], [1.573, 12.726, 11.64]], "Se": [[10.52, 8.544, 11.401], [6.915, 7.608, 14.126], [6.09, 12.934, 6.18], [8.969, 11.106, 6.586], [5.067, 3.547, 3.392], [7.051, 1.03, 11.23], [7.259, 0.528, 2.868], [12.099, 2.278, 9.433], [5.692, 11.404, 9.607], [10.731, 7.686, 0.691], [12.871, 4.096, 12.496], [7.605, 2.131, 8.007], [7.413, 5.374, 6.161], [11.455, 11.057, 14.042], [9.596, 0.138, 5.691], [2.952, 10.303, 6.887], [4.81, 1.476, 0.199], [3.803, 7.927, 9.725], [3.794, 13.194, 12.374], [7.35, 6.991, 10.1], [4.094, 13.546, 3.008], [9.191, 2.051, 0.182], [4.259, 10.369, 1.344], [14.185, 13.9, 2.137], [1.455, 11.328, 3.551], [10.45, 13.609, 1.82], [12.105, 0.423, 12.748], [1.63, 10.835, 10.156], [12.462, 2.995, 2.115], [13.043, 14.067, 4.168], [9.002, 8.482, 4.33], [2.255, 8.784, 13.014], [10.393, 5.195, 8.548], [4.891, 4.898, 12.344], [9.972, 13.629, 9.169], [1.054, 0.551, 10.667], [1.042, 5.695, 14.081], [13.983, 5.74, 3.859], [12.62, 11.426, 10.392], [14.207, 1.352, 7.244], [2.565, 7.951, 4.112], [6.74, 11.159, 12.873], [9.174, 10.052, 10.216], [1.444, 6.587, 7.23], [13.957, 7.261, 10.982], [5.797, 7.482, 3.193], [11.941, 8.586, 7.864], [1.939, 2.751, 2.182], [14.13, 8.666, 1.626], [7.958, 10.515, 1.803], [4.439, 0.344, 8.785], [14.165, 11.987, 7.07], [8.795, 4.971, 2.509], [8.898, 4.918, 12.86], [6.471, 8.808, 7.032], [1.332, 4.034, 10.101], [3.906, 3.652, 7.463], [0.366, 12.071, 13.56], [11.301, 3.656, 5.337]]}}, "run_times": ["melt and quench on a learned NEP in LAMMPS, and an anneal on PET-MAD-S 1.6, 6 runs (100 atoms): 902 to 1,529 s each on 4 vCPUs (AMD EPYC).", "r²SCAN+rVV10 relaxation in VASP, 6 runs (100 atoms): 300 to 1,027 s each on 16 vCPUs (AMD EPYC, Intel Xeon).", "r²SCAN response to a field in VASP, 4 runs (100 atoms): 1,393 to 4,289 s each on 16 vCPUs (AMD EPYC).", "r²SCAN+rVV10 elastic constants in VASP, 6 runs (100 atoms): 571 to 1,247 s each on 16 vCPUs (AMD EPYC, Intel Xeon).", "HSE06 levels in VASP, 4 runs (100 atoms): 153 to 244 s each on 16 vCPUs (AMD EPYC, Intel Xeon).", "r²SCAN optical spectrum in VASP, 4 runs (100 atoms): 407 to 976 s each on 16 vCPUs (AMD EPYC, Intel Xeon).", "r²SCAN+rVV10 force constants in VASP, 3 runs (100 atoms): 370 to 623 s each on 16 vCPUs (AMD EPYC)."]}